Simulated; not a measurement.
{"formula": "BaV4O9", "space_group": "P2/c", "property": "thermal expansion", "method": {"name": "the quasi-harmonic approximation to first order (Grüneisen's relation), by finite displacements in r²SCAN+U", "program": "The DFT code for the forces and stresses, with our own scripts for the phonons and their sums", "known_error": "In our test of r²SCAN on 31 insulators without moments, mostly simple and all bonded in three dimensions, the mean coefficient near 300 K was typically 9% from the measured one, and nine in ten were within 20%, while the seven whose axes were compared, all uniaxial, were typically 1 × 10⁻⁶/K off along an axis and 4 at worst, which a crystal that expands more may exceed."}, "notes": ["The phonons are frozen waves at one special wavevector, in a supercell of 112 atoms, with the crystal pulled and pushed by up to 0.8%.", "The modes and the stiffness are kept as at 0 K, so above 300 K a real crystal's coefficient usually rises further than these do.", "The full quasi-harmonic approximation, which lets the crystal soften as it swells, tends to overshoot in insulators. Here the full approximation takes each frequency as a straight line in the strain. In our test on seven cubic crystals, a fifth to a third of its rise over the first-order value came from that simplification.", "The listed modes are at the volume of 0 K, and their Grüneisen parameters are for pressure from all sides. A single mode's is less sure than a group's, above all at a low frequency.", "Left out are defects, melting and other changes of phase, and any anharmonicity beyond the modes' shift with strain.", "The spins are held in their order of 0 K at every temperature, so the change of volume as that order is lost, as in Invar, is left out too, as is their heat capacity.", "Heat's excitation of an ion's low-lying d or f levels isn't calculated, so where such levels are unequally filled the axes can be far off.", "A mean coefficient is over the directions, and at one temperature unless a range is named. The bulk moduli are Reuss's bound. Those at 0 and 300 K are the static lattice's at those temperatures' volumes, so they have only the softening that comes from swelling. The modes are grouped by frequency, and their Grüneisen parameters are weighted by heat capacity. Those, the thermal pressures and any compliances are at the volume of 0 K with zero-point motion, and the mean coefficient is the thermal pressure over three times the modulus there.", "Wavevectors q are in the reciprocal axes of the conventional cell.", "The remaining notes are on the crystal's structure and ground state.", "r²SCAN+U can choose the wrong magnetic order, or give one to a crystal that really has none.", "A U can give moments to a compound with one d electron that really has none, as it does the metal SrVO₃, and VO₂, whose ions really pair."], "caution": "The crystal's structure or ground state is in some doubt; see the notes after the results.", "structure": {"cell": {"a": 7.77, "b": 4.975, "c": 9.344, "beta": 111.35}, "sites": [["Ba", "2e", 0, 0.1721, 0.25], ["V", "4g", 0.3082, 0.2621, 0.6537], ["V", "4g", 0.4315, 0.2489, 0.0495], ["O", "2f", 0.5, 0.4522, 0.25], ["O", "4g", 0.1091, 0.3614, 0.6531], ["O", "4g", 0.2375, 0.0854, 0.0571], ["O", "4g", 0.3321, 0.407, 0.4664], ["O", "4g", 0.418, 0.0805, 0.8545]], "relaxed_in": "r²SCAN+U (U = 1 eV on V)", "starting_structure": "a measured one from the Crystallography Open Database"}, "values": {"mean_linear_expansion_at_300_K_1e-6_per_K": 12.4, "expansion_by_axis_at_300_K_1e-6_per_K": {"a": 21, "b": 7.8, "c": 5.8}, "principal_expansions_at_300_K_1e-6_per_K": [5.8, 7.8, 24], "mean_linear_expansion_by_temperature_1e-6_per_K": {"100 K": 8.0, "200 K": 11.0, "300 K": 12.4, "400 K": 13.1, "500 K": 13.5, "700 K": 13.9, "1000 K": null, "1300 K": null}, "mean_linear_expansion_from_300_to_1000_K_1e-6_per_K": null, "fully_quasi_harmonic_expansion_at_300_K_1e-6_per_K": 13.8, "mean_gruneisen_parameter_at_300_K": 1.09, "mean_frequency_by_third_of_the_modes_cm-1": {"lowest": 154, "middle": 355, "highest": 639}, "gruneisen_parameter_by_third_of_the_modes": {"lowest": 1.9, "middle": 0.6, "highest": 0.5}, "part_of_mean_expansion_by_third_of_the_modes_1e-6_per_K": {"lowest": 9.0, "middle": 2.3, "highest": 1.2}, "thermal_pressure_at_300_K_MPa_per_K": 2.8, "zero_point_swelling_percent_of_volume": 0.73, "volume_at_300_K_Å3_per_atom": 12.2, "density_at_300_K_g_per_cm3": 4.72, "static_bulk_modulus_GPa": 78, "bulk_modulus_at_0_K_GPa": 75, "bulk_modulus_at_300_K_GPa": 71, "heat_capacity_at_constant_pressure_at_300_K_J_per_K_mol_atoms": 18.8, "specific_heat_at_300_K_J_per_g_K": 0.542, "calculated_wavevectors": [{"at": "q = (0, 1/4, 0)", "modes_as_cm-1_and_gruneisen_parameter": [[43, 4.3], [57, 2.9], [62, 5.3], [65, 5.1], [72, 3.4], [78, 5.2], [78, 2.9], [86, 3.5], [121, 1.9], [132, 1.3], [134, 0.8], [156, 0.8], [166, 1.1], [166, 1.0], [172, 1.01], [173, 0.45], [181, 0.78], [189, 0.92], [196, 0.59], [200, 1.24], [201, 0.93], [207, 0.79], [216, 0.25], [224, 0.95], [225, 0.73], [233, 0.75], [239, 1.16], [248, 0.65], [252, 0.94], [256, 0.82], [261, 0.84], [262, 0.76], [276, 0.49], [281, 0.68], [288, 0.75], [299, 0.45], [306, 0.62], [308, 0.52], [314, 0.49], [325, 0.56], [337, 0.38], [337, 0.61], [362, 0.32], [369, 0.54], [373, 0.62], [382, 0.39], [390, 0.4], [399, 0.43], [409, 0.45], [414, 0.48], [428, 0.62], [445, 0.47], [452, 0.51], [462, 0.73], [469, 0.43], [472, 0.54], [478, 0.59], [483, 0.45], [497, 0.38], [501, 0.57], [510, 0.71], [514, 0.43], [517, 0.63], [527, 0.47], [535, 0.56], [540, 0.53], [544, 0.61], [555, 0.61], [563, 0.44], [572, 0.52], [583, 0.52], [606, 0.45], [627, 0.43], [638, 0.41], [649, 0.43], [659, 0.43], [717, 0.12], [733, 0.14], [739, 0.16], [739, 0.15], [936, 0.49], [950, 0.49], [982, 0.45], [989, 0.43]]}]}, "measured": ["Measured: volume 11.73 Å³/atom (250 K, diffraction).", "Measured: volume 11.67 Å³/atom (150 K, diffraction).", "Measured: volume 11.71 Å³/atom (200 K, diffraction)."], "ground_state": {"method": "r²SCAN+U", "program": "dft", "energy_above_hull_meV_per_atom": 7, "magnetic_order": "antiferromagnetic"}, "notes_on_the_results": {"notes": ["As a check, a set that samples the zone more coarsely (one special wavevector, in a supercell of 56 atoms) gives a mean coefficient of 12.1 × 10⁻⁶/K and a mean Grüneisen parameter of 1.07, both at 300 K. In one direction the two sets' coefficients differ by up to 1.6 × 10⁻⁶/K. Both sets were chosen by the learned potential PET-OMat, which gives 20.5 × 10⁻⁶/K for the mean coefficient at 300 K, on a structure that the potential relaxed and DFT didn't.", "By 1000 K its length in one direction has changed by over 1.7%, beyond which this first-order theory isn't trusted. At face value, and if the crystal stays solid, its mean coefficients in 10⁻⁶/K are 14.2 at 1000 K, 14.2 at 1300 K and an average of 13.7 from 300 to 1000 K, none of which is counted as a result.", "In the coarser set of wavevectors, the Grüneisen parameters of the groups of modes differ by up to 0.07, and their mean frequencies by up to 3%.", "No mode at these wavevectors has a negative Grüneisen parameter.", "In so low a symmetry the expansion's principal directions needn't be the cell's axes. That of the lowest coefficient lies at 68° to a, 90° to b and 1° to c, and that of the highest at 22° to a, 90° to b and 89° to c. At the rate that holds at 300 K, β changes by −0.37° for each 1000 K.", "In DFT the crystal has no imaginary mode at the wavevectors that were calculated for these numbers, near the volume that zero-point motion gives it. It is stable throughout the zone in the learned potential PET-OMat, on a structure that the potential relaxed and DFT didn't.", "A separate calculation of its harmonic spectrum, by frozen waves, found no imaginary mode at its own wavevectors.", "The remaining notes are on the crystal's structure and ground state.", "Learned potentials relaxed some other structures of this formula and put them higher, and DFT didn't calculate them, so one may still be lower."]}, "run_times": {"this_property": ["The learned potential PET-OMat, relaxation, and quasi-harmonic phonons in supercells (28-atom unit cell): 5.1 min on 16 vCPUs (AMD EPYC).", "r²SCAN+U single point, 424 runs (spin-polarised): from 16 s (56 atoms, 40 k-points) to 18 min (112 atoms, 24 k-points) on 16 vCPUs, summing to 31 h.", "Together these used 497 vCPU-hours."]}}